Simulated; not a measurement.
{"formula": "Ge3(PO4)F3", "space_group": "P1", "property": "lattice thermal conductivity", "of": {"temperature_K": 300}, "method": {"name": "the phonons' Boltzmann equation with three-phonon, four-phonon and isotope scattering, and wave-like tunnelling between branches, on forces from r²SCAN", "program": "The DFT code, phono3py 4.13 and FourPhonon 1.3, with our own scripts for the force constants", "known_error": "In our tests near 300 K, some in PBEsol, crystals that were too anharmonic for this method or had imaginary modes came out at 0.3 to 4 times the measured value."}, "notes": ["The crystal is taken as perfectly ordered, and any mixing of its elements on one kind of site, as in a solid solution, would usually lower the conductivity, and greatly if their masses differ widely.", "An element's sites are numbered in the order in which the structure lists them.", "Wavevectors q are in the reciprocal axes of the conventional cell.", "The remaining notes are on the crystal's structure and ground state.", "The gap in r²SCAN is typically 20 to 30% too narrow, by our tests."], "caution": "Some of these results are doubtful; see the notes after them.", "structure": {"cell": {"a": 4.625, "b": 6.728, "c": 6.973, "alpha": 113.21, "beta": 104.53, "gamma": 102.87}, "sites": [["Ge", "1a", 0, 0, 0], ["Ge", "1a", 0.0281, 0.4015, 0.6592], ["Ge", "1a", 0.7539, 0.6857, 0.3051], ["P", "1a", 0.4536, -0.0039, 0.6116], ["O", "1a", 0.0987, 0.9638, 0.5747], ["O", "1a", 0.4508, 0.788, 0.4095], ["O", "1a", 0.6089, 0.9953, 0.8337], ["O", "1a", 0.6142, 0.2257, 0.62], ["F", "1a", 0.2047, 0.4433, 0.9397], ["F", "1a", 0.76, 0.8808, 0.1537], ["F", "1a", 0.8916, 0.6817, 0.7885]], "relaxed_in": "r²SCAN", "starting_structure": "a calculated one from the Alexandria database"}, "values": {"conductivity_W_per_m_K": null}, "ground_state": {"method": "r²SCAN", "program": "dft", "energy_above_hull_meV_per_atom": 16, "magnetic_order": "none"}, "notes_on_the_results": {"notes": ["The conductivity isn't settled, since at 300 K the calculated widths of its phonons are on average 26.6% of their frequencies, counting none as over 100%, and we trust this perturbation theory only up to 8%. Without four-phonon scattering, whose calculated rates are unsure once they are so high, the mean width would be 9.5%. The fitted force constants give no imaginary phonon.", "The solution itself came to 0.68 W/(m K), as a mean over directions. That and the figures below may be far off, and count as no values. In our tests, crystals that were too anharmonic mostly came out at 0.4 to 0.9 times their measured conductivities, but CuI at 4 times. The force constants were fitted to the forces in 296 randomly displaced supercells, with Born charges found by perturbation theory with r²SCAN.", "By direction, the solution came to 0.69 W/(m K) along a, 0.67 along b and 0.71 along c, and its principal values are 0.62, 0.67 and 0.75. The lowest lies 7° from the normal to a and c.", "The heat capacity is 1.95 MJ/(m³ K). In displacements as large as classical thermal motion's, the cubic forces are 16% of the harmonic ones. The strongest bonds set that figure, which says little of a loosely held atom. Over all the modes, most of which carry little heat, the phonons' widths are on average 26.6% of their frequencies, and would be 9.5% without four-phonon scattering. Four-phonon collisions make 51% of the scattering of those that carry the heat.", "Half of the heat is carried by phonons below 65 cm⁻¹, and nine tenths below 456, in a spectrum that reaches 1111 and whose widest gap runs from 642 to 969. Half is carried by free paths of over 0.39 nm, in modes that hold 3.7% of the heat capacity. Half is carried by phonons that are faster than 1.5 km/s, and half by those that live longer than 0.31 ps. These medians follow whichever modes still carry the heat, so more scattering can raise them.", "By frequency, in steps of 100 cm⁻¹ from zero, the shares of the heat are 55, 11, 9, 11, 6, 3 and 3%, with 3% above 700. By branch, counted from the lowest at each wavevector, the first 6 carry 12, 16, 19, 3, 1 and 1%, and the other 27 together 47%.", "These are the 8 modes with the largest shares of the heat on this mesh of 693 wavevectors, each with its number of equivalent wavevectors, its frequency, speed and lifetime, and their joint share: branch 3 at q = (1/11, 0, −1/11), ×2, 27 cm⁻¹, 3.5 km/s, 4.0 ps, 4.8%; branch 3 at q = (1/11, −1/9, 2/99), ×2, 28 cm⁻¹, 3.3 km/s, 2.7 ps, 2.8%; branch 2 at q = (0, 0, 1/7), ×2, 16 cm⁻¹, 2.5 km/s, 3.9 ps, 2.4%; branch 2 at q = (1/11, 0, −1/11), ×2, 14 cm⁻¹, 2.2 km/s, 3.0 ps, 1.4%; branch 3 at q = (1/11, 0, 4/77), ×2, 27 cm⁻¹, 3.1 km/s, 1.3 ps, 1.3%; branch 3 at q = (−1/11, 1/9, 13/106), ×2, 28 cm⁻¹, 3.1 km/s, 1.7 ps, 1.3%; branch 1 at q = (0, 0, 1/7), ×2, 10 cm⁻¹, 1.6 km/s, 4.8 ps, 1.1%; branch 1 at q = (1/11, 0, −1/11), ×2, 11 cm⁻¹, 1.6 km/s, 4.8 ps, 1.1%. The modes nearest Γ also stand for the longer waves that the mesh misses, so their shares, and those of the lowest frequencies, depend on the mesh. The four-phonon rates are sampled at random, so the lifetime and share of a mode that is scattered mostly that way can be far off.", "It would be 33% higher without four-phonon scattering, the same with one isotope of each element, and the same by relaxation times. Tunnelling between modes gives 82% of it, or 0.56 W/(m K), which is left out of the shares of the heat above. In grains of 100 nm, whose walls scatter every phonon, it is 0.68 W/(m K), or 100% as much. That includes 0.56 W/(m K) of tunnelling, which was calculated again with the walls' scattering added to the modes' widths. Of the heat in those grains, tunnelling aside, half is carried below 71 cm⁻¹ and nine tenths below 459, and the lowest three branches carry 46%. With tunnelling, the conductivity within such a grain is 0.68 W/(m K) along a, 0.66 along b and 0.71 along c. Tunnelling isn't calculated again for the mean values without four-phonon scattering and with one isotope of each element, but is held at 0.56 W/(m K).", "By the fitted force constants, the lowest optical mode at Γ is 56 cm⁻¹, with 34% of its kinetic energy on Ge (16% on Ge2 and 13% on Ge3), 32% on O (12% on O2 and 10% on O4) and 30% on F (16% on F3 and 11% on F2); and the lowest mode of the waves that double the cell, at q = (0, 1/2, 1/2), is 14 cm⁻¹, with 52% of its kinetic energy on Ge (21% on Ge3 and 21% on Ge2) and 29% on O. Under 40 cm⁻¹ the fit can be off by tens of cm⁻¹, and can hide a weak instability. A mode can be low because its atoms are heavy, so these shares needn't show which atom is held most loosely.", "At 300 K its phonons are strongly damped. Heat then also shifts their frequencies, which is left out, and can change the value by a third or more. The widths and the four-phonon share may be too high, and the conductivity too low, since the crystal has stiff bonds, with phonons up to 1111 cm⁻¹, and where such bonds swing, as in a molecular ion, this method can overstate four-phonon scattering.", "A separate calculation of its harmonic spectrum, by frozen waves, found no imaginary mode at its own wavevectors."]}, "run_times": {"this_property": ["Drawing of randomly displaced supercells: 4 s on 4 vCPUs (AMD EPYC).", "r²SCAN single point, 260 runs: from 9 s (33 atoms, 4 k-points) to 28 s (44 atoms, 2×2×2 k-mesh) on 4 vCPUs (AMD EPYC), summing to 75 min.", "r²SCAN single point, 40 runs: from 6 s to 13 s (both of those: 55 atoms, 9 k-points) on 16 vCPUs (AMD EPYC), summing to 6.1 min.", "r²SCAN DFPT permittivity and Born charges with their ground state (11 atoms, 60 k-points, further k-points of its own for the field's response): 15 s on 16 vCPUs (AMD EPYC).", "phono3py and FourPhonon, phonon Boltzmann transport with three-phonon scattering and randomly sampled four-phonon processes, after a fit of force constants to given forces (11 atoms, 693 three-phonon q-points): 16 min on 16 vCPUs (AMD EPYC).", "Together these used 11 vCPU-hours."]}}